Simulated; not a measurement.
{"formula": "Tl3MoF6", "space_group": "R-3m", "property": "refractive index and optical absorption", "method": {"name": "r²SCAN+U by independent particles, moved to HSE06's gap, without excitons, local fields, phonons or spin–orbit coupling", "program": "dft", "known_error": "We have no test on magnets, and in our tests on 54 other crystals with direct gaps over 1.2 eV, it missed the refractive index measured below the gap by 3% on average."}, "notes": ["In a magnet one shift for all transitions is crude, and those within an ion's own shell, which colour many such crystals, are missing. With Tl, spin–orbit coupling could lower the edge by anything from almost nothing to about 1.2 eV, and no value from this spectrum is corrected for that. If p, d or f levels of Tl form a band edge, spin–orbit coupling mixes them, which can brighten a weak or forbidden transition, though not one that parity forbids.", "Spin–orbit coupling, which is left out, may change the gap and this spectrum.", "The onsets share the error of HSE06's gap. In our one test on a magnet of a 4d or 5d metal HSE06's gap was about 2 eV wider than the measured one, and in 44 magnetic insulators of 3d metals it missed by 0.7 eV on average.", "Coordinates of k are in the reciprocal axes of the conventional cell.", "The remaining notes are on the crystal's structure and ground state.", "The gap in r²SCAN+U may be too narrow, but a U on Mo or W can also open a gap in a crystal that is really a metal.", "r²SCAN+U can choose the wrong magnetic order, or give one to a crystal that really has none."], "caution": "Some of these results are doubtful; see the notes after them.", "values": {"refractive_index_at_long_wavelengths": 1.95, "electronic_permittivity": 3.78, "refractive_index_at_589_nm": 2.03, "refractive_index_at_589_nm_by_polarisation": {"across c": 2.04, "along c": 2.03}, "birefringence_at_long_wavelengths": 0.004, "birefringence_at_589_nm": 0.009, "abbe_number": null, "onset_of_direct_absorption_at_1_per_μm_eV": 2.84, "onset_above_band_gap_eV": 1.06, "onset_of_direct_absorption_at_10_per_μm_eV": 4.26, "direct_absorption_at_589_nm_per_μm": 0.1, "efficiency_of_an_ideal_solar_cell_0.5_μm_thick_by_direct_absorption_percent": 6.9}, "structure": {"cell": {"a": 9.595, "c": 14.114}, "sites": [["Tl", "18h", 0.1247, 0.8753, 0.2222], ["Mo", "3a", 0, 0, 0], ["Mo", "3b", 0, 0, 0.5], ["F", "18h", 0.0979, 0.9021, 0.9079], ["F", "18h", 0.1043, 0.8957, 0.5793]], "relaxed_in": "r²SCAN+U (U = 2.7 eV on Mo)", "starting_structure": "a calculated one from the Alexandria database"}, "ground_state": {"method": "r²SCAN+U", "program": "dft", "energy_above_hull_meV_per_atom": 41, "magnetic_order": "ferromagnetic", "kind_of_order_is_decided_in_this_method": false}, "notes_on_the_results": {"notes": ["Every transition is moved down by 0.17 eV, which makes the least direct gap 1.84 eV, as in HSE06. The band gap in HSE06 is 1.78 eV, and without phonons nothing is absorbed between the two.", "The transition across r²SCAN+U's least direct gap, at the zone-boundary point k = (0, 0, 1.5), is weak: its Kane energy 2|p|²/m is 0.01 eV, as a mean over polarisations (0.00 across c and 0.04 along c). The first transition at that point whose mean Kane energy is 1 eV or more lies 2.30 eV higher.", "Direct absorption that is under 1 per μm, but can still matter in a thick piece, begins at the least direct gap of 1.84 eV.", "The polarisations' onsets lie close together: their spread, from where one reaches 1 per μm to where all do, is 0.04 eV.", "Up to 9 eV, the mean ε₂, smoothed by 0.1 eV, has peaks of 0.54 at 3.3 eV, 4.4 at 4.9 eV, 4.7 at 6.4 eV and 3.2 at 8.5 eV.", "Light of 589 nm lies above the direct gap, so the index there is the real part of a complex one, which we haven't tested and which can change fast with the wavelength. The mean index rises by 0.0734 from 656 to 486 nm, for an Abbe number of 14.1, which doesn't count, since the crystal absorbs at or near those wavelengths.", "Sunlight (AM1.5G) offers 20.3 mA/cm² above the band gap of 1.78 eV, of which a film 500 nm thick on a mirror, with no reflection at its front, absorbs 5.2 by direct transitions. With only the radiative loss of a perfect absorber with that gap, a film's efficiency would be 6.9%.", "The remaining notes are on the crystal's structure and ground state.", "The magnetic order is undecided, since the lowest states are too close to rank with confidence."]}, "run_times": {"this_property": ["HSE06 single point with band energies (20 atoms, 3×3×3 k-mesh, bands at 4 k-points, spin-polarised): 2.2 min on 16 vCPUs (Intel Xeon).", "PBEsol+U single point (20 atoms, 9 k-points, spin-polarised): 10 s on 4 vCPUs (Intel Xeon).", "HSE06 single point (20 atoms, 3×3×3 k-mesh, spin-polarised): 41 s on 16 vCPUs (Intel Xeon).", "r²SCAN+U single point with independent-particle optics (20 atoms, 128 k-points, 182 bands, k·p interpolation between the k-points, spin-polarised): 61 s on 16 vCPUs (Intel Xeon).", "r²SCAN+U single point with independent-particle optics (20 atoms, 128 k-points, 1 k-point for the optics, 42 empty bands, spin-polarised): 41 s on 16 vCPUs (Intel Xeon).", "Together these used 75 vCPU-minutes."]}}